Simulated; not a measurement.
{"formula": "CaH2Br2", "space_group": "P-1", "property": "band gap", "method": {"name": "HSE06, without phonons or spin–orbit coupling, but for the values that name the coupling", "program": "dft"}, "notes": ["HSE06's band edges were sought on its k-mesh, at points where the ground state's bands lie at or near their edges, and where its own levels pointed to a narrower gap. So a place that symmetry doesn't fix is usually taken from those bands, and is only rough.", "Coordinates of k are in the reciprocal axes of the conventional cell."], "structure": {"cell": {"a": 5.807, "b": 5.874, "c": 7.391, "alpha": 101.74, "beta": 110.67, "gamma": 102.63}, "sites": [["Ca", "2i", 0.1112, 0.3458, 0.2516], ["H", "2i", 0.1478, 0.0151, 0.685], ["H", "2i", 0.2179, 0.9257, 0.6671], ["Br", "2i", 0.1871, 0.8391, 0.1779], ["Br", "2i", 0.3393, 0.5175, 0.6883]], "relaxed_in": "r²SCAN", "starting_structure": "a calculated one from the Alexandria database"}, "values": {"band_gap_eV": 6.11, "gap_type": "indirect", "valence_top_at": "zone-boundary point k = (−0.5, 0.5, 0.5)", "conduction_bottom_at": "near k = (0.04, −0.29, 0.56)", "least_direct_gap_eV": 6.26, "least_direct_gap_at": "near k = (0.23, −0.38, 0.47)", "band_gap_with_spin_orbit_eV": 6.07}, "ground_state": {"method": "r²SCAN", "program": "dft", "energy_above_hull_meV_per_atom": 52, "band_gap_eV": 5.25, "magnetic_order": "none"}, "notes_on_the_results": {"notes": ["The gap with spin–orbit coupling is HSE06's, less the 0.04 eV that the coupling takes from the gap in r²SCAN on this structure."], "on_the_method": {"known_error": "In our tests on 19 halides to which it gave over 6 eV, HSE06 was 2 eV narrower than the measured gap on average."}}, "run_times": {"this_property": ["HSE06 single point with band energies (10 atoms, 36 k-points, bands at 8 k-points): 8 s on 16 vCPUs (AMD EPYC).", "r²SCAN+SOC single point with band energies (10 atoms, 48 k-points, with a search for the band edges over many further k-points): 6 s on 16 vCPUs (Intel Xeon).", "Together these used 3.7 vCPU-minutes.", "Of these, the runs added for a study of the band edges with spin–orbit coupling (methods run: r²SCAN+SOC) used 96 vCPU-seconds.", "A calculation may also rest on runs that weren't added for it."]}}